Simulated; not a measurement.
{"material": "β-AlIn₀.₅Ga₀.₅O₃/β-Al₀.₅In₀.₂₅Ga₁.₂₅O₃ on β-In₀.₂₅Ga₁.₇₅O₃(010)", "family": "junctions of β-Ga₂O₃'s alloys", "design": {"substrate": "beta-In0.25Ga1.75O3", "face": "010", "first": "beta-AlIn0.5Ga0.5O3", "second": "beta-Al0.5In0.25Ga1.25O3"}, "junction": "β-AlIn₀.₅Ga₀.₅O₃/β-Al₀.₅In₀.₂₅Ga₁.₂₅O₃ on β-In₀.₂₅Ga₁.₇₅O₃(010)", "structure": "β-gallia", "substrate": "β-In₀.₂₅Ga₁.₇₅O₃", "face": "(010)", "method": {"program": "dft", "version": "0.2.0 for most permittivities and relaxations of superlattices", "settings": "PAW at 520 eV. Each layer is relaxed in r²SCAN as a strained bulk crystal. Its band edges are those of a dielectric-dependent hybrid, which is PBE0 with its share of exact exchange set once to the inverse of the layer's electronic permittivity in r²SCAN. r²SCAN adds the shifts from a finer k-mesh and from spin–orbit coupling. The potentials at the atoms of an r²SCAN superlattice line up the two layers, whose middles are held while the interfaces relax, and the barriers are the mean of its two interfaces'."}, "check_against_measurements": {"summary": "The barrier for electrons was compared with 10 measured junctions of β-(Al,Ga)₂O₃ on β-Ga₂O₃ (Bhuiyan et al., 2020, 2021 and 2023; Wakabayashi et al., 2018), each a valence offset from photoemission plus measured gaps, with up to 52% Al, which was rounded to eighths. Its mean error was 0.07 eV in a value and 0.12 eV in a change between two junctions, but nine of the ten come from one laboratory and are uncertain by 0.15 to 0.2 eV, and four are on (100), which isn't offered here since its calculated value depends by up to 0.2 eV on where the alloy's cell is cut. The barrier for holes, on which the type of alignment rests, failed its check, and the face's effect, alloys with In or more Al, other substrates and the gaps are unchecked.", "properties": {"barrier for electrons": {"bar": "met", "least_change_taken_as_resolved": "0.2 eV"}}, "failed": {"barrier for holes": "an error in a change of 0.133 eV, against a bar of 0.06 and 0.125 for predicting no change"}}, "warnings": "An alloy is one small ordered cell, the interfaces are undoped, and the atoms don't vibrate. Whether a layer could be grown, or would relax its strain, separate or take another structure, is untested.", "definitions": "The barrier for electrons is the second layer's conduction edge less the first's, and that for holes is the first's valence edge less the second's. Of the four methods, the last is the result, and the only one that the check against measurements speaks of. The substrate only sets the lattice in the plane. Strain is positive under tension, against a lattice that in an alloy is interpolated linearly between calculated ones.", "barriers_from_the_first_layer_into_the_second_eV": {"r²SCAN": {"electrons": 0.107, "holes": -0.027}, "HSE06": {"electrons": 0.152, "holes": -0.043}, "dielectric-dependent hybrid": {"electrons": 0.115, "holes": -0.133}, "that hybrid with spin–orbit coupling": {"electrons": 0.115, "holes": -0.133}}, "calculated_alignment": "staggered (type II)", "layers": [{"material": "β-AlIn₀.₅Ga₀.₅O₃", "is_an_ordered_model_of_an_alloy": true, "strains_along_the_cell_vectors_in_the_plane_percent": [0.72, 0.33], "principal_strains_in_the_plane_percent": [0.07, 0.84], "strain_along_the_growth_percent": 0.11, "mean_bonds_A": {"In–O": 2.141, "Al–O": 1.983, "Al–O in tetrahedra": 1.796, "Ga–O in tetrahedra": 1.837}, "electronic_permittivity_r2scan": 3.45, "share_of_exact_exchange": 0.29, "orbitals_of_the_edges_r2scan": {"valence": {"O 2p": 0.969, "Al 3p": 0.019}, "conduction": {"O 2s": 0.263, "O 2p": 0.128, "In 5s": 0.241, "In 5p": 0.02, "Al 3s": 0.106, "Al 3p": 0.01, "Ga 4s": 0.23}}, "gap_eV": {"r²SCAN": 2.894, "HSE06": 3.964, "dielectric-dependent hybrid": 5.084, "that hybrid with spin–orbit coupling": 5.085}, "structure_before_relaxing_A": {"symbols": ["O", "O", "O", "O", "O", "O", "O", "O", "O", "O", "O", "O", "In", "In", "Al", "Al", "Al", "Al", "Ga", "Ga"], "cell": [[5.861, 0.0, 0.0], [-2.865968, 12.101253, 0.0], [0.0, 0.0, 3.059729]], "positions": [[0.171825, 1.996707, 0.0], [2.803931, 2.093517, 0.0], [0.084757, 6.002222, 0.0], [2.910275, 6.099032, 0.0], [0.191102, 10.007736, 0.0], [2.823207, 10.104546, 0.0], [4.343259, 0.048405, 1.529864], [1.624086, 3.95711, 1.529864], [4.256191, 4.05392, 1.529864], [-1.261159, 8.047333, 1.529864], [1.370947, 8.144143, 1.529864], [-1.348227, 12.052848, 1.529864], [3.046217, 4.114426, 0.0], [-0.051185, 7.986827, 0.0], [1.381799, 1.9362, 1.529864], [1.613233, 10.165053, 1.529864], [4.401558, 1.089113, 0.0], [-1.406526, 11.01214, 0.0], [0.026458, 4.961514, 1.529864], [2.968574, 7.139739, 1.529864]]}, "structure_after_relaxing_A": {"symbols": ["O", "O", "O", "O", "O", "O", "O", "O", "O", "O", "O", "O", "In", "In", "Al", "Al", "Al", "Al", "Ga", "Ga"], "cell": [[5.861, 0.0, 0.0], [-2.865968, 12.101253, 0.0], [0.0, 0.0, 3.071318]], "positions": [[0.169333, 1.744121, 0.0], [2.765655, 1.854944, 0.0], [0.116933, 5.896835, 0.0], [2.878099, 6.204418, -0.0], [0.229377, 10.246309, 0.0], [2.825699, 10.357132, 0.0], [4.36125, 0.115093, 1.535659], [1.471084, 3.703229, 1.535659], [4.356092, 3.936703, 1.535659], [-1.36106, 8.16455, 1.535659], [1.523949, 8.398024, 1.535659], [-1.366217, 11.98616, 1.535659], [2.966819, 4.030869, 0.0], [0.028214, 8.070384, 0.0], [1.320625, 1.725889, 1.535659], [1.674407, 10.375364, 1.535659], [4.38884, 1.01292, 0.0], [-1.393808, 11.088333, 0.0], [0.030703, 4.873012, 1.535659], [2.964329, 7.228241, 1.535659]]}}, {"material": "β-Al₀.₅In₀.₂₅Ga₁.₂₅O₃", "is_an_ordered_model_of_an_alloy": true, "strains_along_the_cell_vectors_in_the_plane_percent": [0.81, 0.91], "principal_strains_in_the_plane_percent": [0.8, 0.95], "strain_along_the_growth_percent": -0.76, "mean_bonds_A": {"In–O": 2.141, "Ga–O": 2.004, "Al–O": 1.962, "Ga–O in tetrahedra": 1.851}, "electronic_permittivity_r2scan": 3.61, "share_of_exact_exchange": 0.277, "orbitals_of_the_edges_r2scan": {"valence": {"O 2p": 0.983, "Ga 3d": 0.009}, "conduction": {"O 2s": 0.291, "O 2p": 0.064, "In 5s": 0.138, "Ga 4s": 0.415, "Ga 4p": 0.01, "Al 3s": 0.077}}, "gap_eV": {"r²SCAN": 2.974, "HSE06": 4.072, "dielectric-dependent hybrid": 5.066, "that hybrid with spin–orbit coupling": 5.067}, "structure_before_relaxing_A": {"symbols": ["O", "O", "O", "O", "O", "O", "O", "O", "O", "O", "O", "O", "In", "Ga", "Al", "Al", "Ga", "Ga", "Ga", "Ga"], "cell": [[5.861, 0.0, 0.0], [-2.865968, 12.101253, 0.0], [0.0, 0.0, 3.038148]], "positions": [[0.171825, 1.996707, 0.0], [2.803931, 2.093517, 0.0], [0.084757, 6.002222, 0.0], [2.910275, 6.099032, 0.0], [0.191102, 10.007736, 0.0], [2.823207, 10.104546, 0.0], [4.343259, 0.048405, 1.519074], [1.624086, 3.95711, 1.519074], [4.256191, 4.05392, 1.519074], [-1.261159, 8.047333, 1.519074], [1.370947, 8.144143, 1.519074], [-1.348227, 12.052848, 1.519074], [3.046217, 4.114426, 0.0], [-0.051185, 7.986827, 0.0], [1.381799, 1.9362, 1.519074], [1.613233, 10.165053, 1.519074], [4.401558, 1.089113, 0.0], [-1.406526, 11.01214, 0.0], [0.026458, 4.961514, 1.519074], [2.968574, 7.139739, 1.519074]]}, "structure_after_relaxing_A": {"symbols": ["O", "O", "O", "O", "O", "O", "O", "O", "O", "O", "O", "O", "In", "Ga", "Al", "Al", "Ga", "Ga", "Ga", "Ga"], "cell": [[5.861, 0.0, 0.0], [-2.865968, 12.101253, 0.0], [0.0, 0.0, 3.03074]], "positions": [[0.177247, 1.808526, -0.0], [2.716698, 1.927408, 0.0], [0.158722, 6.076637, -0.0], [2.951813, 6.26934, 0.0], [0.217427, 10.053836, 0.0], [2.765956, 10.1563, -0.0], [4.325434, -0.041788, 1.51537], [1.477039, 3.80662, 1.51537], [4.412016, 4.030664, 1.51537], [-1.200606, 8.108647, 1.51537], [1.409879, 8.282192, 1.51537], [-1.387207, 12.030263, 1.51537], [2.99921, 4.117273, 0.0], [0.013416, 8.05289, -0.0], [1.321642, 1.791706, 1.51537], [1.590745, 10.214688, 1.51537], [4.367349, 1.005221, -0.0], [-1.43396, 10.986875, -0.0], [0.060304, 5.025473, 1.51537], [3.007198, 7.309761, 1.51537]]}}], "superlattice": {"thicknesses_A": {"β-Al₀.₅In₀.₂₅Ga₁.₂₅O₃": 10.6, "β-AlIn₀.₅Ga₀.₅O₃": 10.7}, "atoms_held": [2, 5, 9, 12, 16, 19, 22, 25, 29, 32, 36, 39, 44, 47, 50, 53, 58, 61, 64, 67, 71, 74, 78, 81, 85, 88, 93, 96, 100, 103, 107, 110, 113, 116, 121, 124, 127, 130, 135, 138], "structure_before_relaxing_A": {"symbols": ["O", "O", "O", "O", "O", "O", "O", "O", "O", "O", "O", "O", "O", "O", "O", "O", "O", "O", "O", "O", "O", "O", "O", "O", "O", "O", "O", "O", "O", "O", "O", "O", "O", "O", "O", "O", "O", "O", "O", "O", "O", "O", "In", "In", "In", "In", "Ga", "Ga", "Ga", "Al", "Al", "Al", "Al", "Al", "Al", "Al", "Ga", "Ga", "Ga", "Ga", "Ga", "Ga", "Ga", "Ga", "Ga", "Ga", "Ga", "Ga", "Ga", "Ga", "O", "O", "O", "O", "O", "O", "O", "O", "O", "O", "O", "O", "O", "O", "O", "O", "O", "O", "O", "O", "O", "O", "O", "O", "O", "O", "O", "O", "O", "O", "O", "O", "O", "O", "O", "O", "O", "O", "O", "O", "O", "O", "In", "In", "In", "In", "In", "In", "In", "Al", "Al", "Al", "Al", "Al", "Al", "Al", "Al", "Al", "Al", "Al", "Al", "Al", "Al", "Ga", "Ga", "Ga", "Ga", "Ga", "Ga", "Ga"], "cell": [[5.861, 0.0, 0.0], [-2.865968, 12.101253, 0.0], [0.0, 0.0, 21.357203]], "positions": [[0.177247, 1.808526, 0.0], [0.177247, 1.808526, 3.03074], [0.177247, 1.808526, 6.06148], [0.177247, 1.808526, 9.09222], [2.716698, 1.927408, 3.03074], [2.716698, 1.927408, 6.06148], [2.716698, 1.927408, 9.09222], [0.158722, 6.076637, 0.0], [0.158722, 6.076637, 3.03074], [0.158722, 6.076637, 6.06148], [0.158722, 6.076637, 9.09222], [2.951813, 6.26934, 3.03074], [2.951813, 6.26934, 6.06148], [2.951813, 6.26934, 9.09222], [0.217427, 10.053836, 0.0], [0.217427, 10.053836, 3.03074], [0.217427, 10.053836, 6.06148], [0.217427, 10.053836, 9.09222], [2.765956, 10.1563, 3.03074], [2.765956, 10.1563, 6.06148], [2.765956, 10.1563, 9.09222], [1.459466, 12.059465, 1.51537], [1.459466, 12.059465, 4.54611], [1.459466, 12.059465, 7.57685], [1.477039, 3.80662, 1.51537], [1.477039, 3.80662, 4.54611], [1.477039, 3.80662, 7.57685], [1.477039, 3.80662, 10.60759], [4.412016, 4.030664, 1.51537], [4.412016, 4.030664, 4.54611], [4.412016, 4.030664, 7.57685], [-1.200606, 8.108647, 1.51537], [-1.200606, 8.108647, 4.54611], [-1.200606, 8.108647, 7.57685], [-1.200606, 8.108647, 10.60759], [1.409879, 8.282192, 1.51537], [1.409879, 8.282192, 4.54611], [1.409879, 8.282192, 7.57685], [-1.387207, 12.030263, 1.51537], [-1.387207, 12.030263, 4.54611], [-1.387207, 12.030263, 7.57685], [-1.387207, 12.030263, 10.60759], [2.99921, 4.117273, 0.0], [2.99921, 4.117273, 3.03074], [2.99921, 4.117273, 6.06148], [2.99921, 4.117273, 9.09222], [0.013416, 8.05289, 3.03074], [0.013416, 8.05289, 6.06148], [0.013416, 8.05289, 9.09222], [1.321642, 1.791706, 1.51537], [1.321642, 1.791706, 4.54611], [1.321642, 1.791706, 7.57685], [1.590745, 10.214688, 1.51537], [1.590745, 10.214688, 4.54611], [1.590745, 10.214688, 7.57685], [1.590745, 10.214688, 10.60759], [4.367349, 1.005221, 0.0], [4.367349, 1.005221, 3.03074], [4.367349, 1.005221, 6.06148], [4.367349, 1.005221, 9.09222], [-1.43396, 10.986875, 3.03074], [-1.43396, 10.986875, 6.06148], [-1.43396, 10.986875, 9.09222], [0.060304, 5.025473, 1.51537], [0.060304, 5.025473, 4.54611], [0.060304, 5.025473, 7.57685], [3.007198, 7.309761, 1.51537], [3.007198, 7.309761, 4.54611], [3.007198, 7.309761, 7.57685], [3.007198, 7.309761, 10.60759], [0.169333, 1.744121, 12.143249], [0.169333, 1.744121, 15.214567], [0.169333, 1.744121, 18.285885], [2.765655, 1.854944, 12.143249], [2.765655, 1.854944, 15.214567], [2.765655, 1.854944, 18.285885], [2.765655, 1.854944, 0.0], [0.116933, 5.896835, 12.143249], [0.116933, 5.896835, 15.214567], [0.116933, 5.896835, 18.285885], [2.878099, 6.204418, 12.143249], [2.878099, 6.204418, 15.214567], [2.878099, 6.204418, 18.285885], [2.878099, 6.204418, 0.0], [0.229377, 10.246309, 12.143249], [0.229377, 10.246309, 15.214567], [0.229377, 10.246309, 18.285885], [2.825699, 10.357132, 12.143249], [2.825699, 10.357132, 15.214567], [2.825699, 10.357132, 18.285885], [2.825699, 10.357132, 0.0], [4.36125, 0.115093, 10.60759], [4.36125, 0.115093, 13.678908], [4.36125, 0.115093, 16.750226], [4.36125, 0.115093, 19.821544], [1.471084, 3.703229, 13.678908], [1.471084, 3.703229, 16.750226], [1.471084, 3.703229, 19.821544], [4.356092, 3.936703, 10.60759], [4.356092, 3.936703, 13.678908], [4.356092, 3.936703, 16.750226], [4.356092, 3.936703, 19.821544], [-1.36106, 8.16455, 13.678908], [-1.36106, 8.16455, 16.750226], [-1.36106, 8.16455, 19.821544], [1.523949, 8.398024, 10.60759], [1.523949, 8.398024, 13.678908], [1.523949, 8.398024, 16.750226], [1.523949, 8.398024, 19.821544], [-1.366217, 11.98616, 13.678908], [-1.366217, 11.98616, 16.750226], [-1.366217, 11.98616, 19.821544], [2.966819, 4.030869, 12.143249], [2.966819, 4.030869, 15.214567], [2.966819, 4.030869, 18.285885], [0.028214, 8.070384, 12.143249], [0.028214, 8.070384, 15.214567], [0.028214, 8.070384, 18.285885], [0.028214, 8.070384, 0.0], [1.320625, 1.725889, 10.60759], [1.320625, 1.725889, 13.678908], [1.320625, 1.725889, 16.750226], [1.320625, 1.725889, 19.821544], [1.674407, 10.375364, 13.678908], [1.674407, 10.375364, 16.750226], [1.674407, 10.375364, 19.821544], [4.38884, 1.01292, 12.143249], [4.38884, 1.01292, 15.214567], [4.38884, 1.01292, 18.285885], [-1.393808, 11.088333, 12.143249], [-1.393808, 11.088333, 15.214567], [-1.393808, 11.088333, 18.285885], [-1.393808, 11.088333, 0.0], [0.030703, 4.873012, 10.60759], [0.030703, 4.873012, 13.678908], [0.030703, 4.873012, 16.750226], [0.030703, 4.873012, 19.821544], [2.964329, 7.228241, 13.678908], [2.964329, 7.228241, 16.750226], [2.964329, 7.228241, 19.821544]]}, "structure_after_relaxing_A": {"symbols": ["O", "O", "O", "O", "O", "O", "O", "O", "O", "O", "O", "O", "O", "O", "O", "O", "O", "O", "O", "O", "O", "O", "O", "O", "O", "O", "O", "O", "O", "O", "O", "O", "O", "O", "O", "O", "O", "O", "O", "O", "O", "O", "In", "In", "In", "In", "Ga", "Ga", "Ga", "Al", "Al", "Al", "Al", "Al", "Al", "Al", "Ga", "Ga", "Ga", "Ga", "Ga", "Ga", "Ga", "Ga", "Ga", "Ga", "Ga", "Ga", "Ga", "Ga", "O", "O", "O", "O", "O", "O", "O", "O", "O", "O", "O", "O", "O", "O", "O", "O", "O", "O", "O", "O", "O", "O", "O", "O", "O", "O", "O", "O", "O", "O", "O", "O", "O", "O", "O", "O", "O", "O", "O", "O", "O", "O", "In", "In", "In", "In", "In", "In", "In", "Al", "Al", "Al", "Al", "Al", "Al", "Al", "Al", "Al", "Al", "Al", "Al", "Al", "Al", "Ga", "Ga", "Ga", "Ga", "Ga", "Ga", "Ga"], "cell": [[5.861, 0.0, 0.0], [-2.865968, 12.101253, 0.0], [0.0, 0.0, 21.357203]], "positions": [[0.197139, 1.799513, -0.027463], [0.188047, 1.805714, 3.025262], [0.177247, 1.808526, 6.06148], [0.193059, 1.794257, 9.10802], [2.71529, 1.910557, 3.039291], [2.716698, 1.927408, 6.06148], [2.717441, 1.905603, 9.089715], [0.139857, 5.907319, -0.042043], [0.141504, 6.059552, 3.007936], [0.158722, 6.076637, 6.06148], [0.148391, 6.061769, 9.120777], [2.916294, 6.225405, 3.062277], [2.951813, 6.26934, 6.06148], [2.921308, 6.222641, 9.069329], [0.215932, 10.211748, -0.003627], [0.22479, 10.074962, 3.04333], [0.217427, 10.053836, 6.06148], [0.225785, 10.086606, 9.085615], [2.767047, 10.205111, 3.035328], [2.765956, 10.1563, 6.06148], [2.760716, 10.233471, 9.102357], [1.473542, 12.107117, 1.507117], [1.459466, 12.059465, 4.54611], [1.459635, 12.076948, 7.584112], [1.477301, 3.766522, 1.516037], [1.477039, 3.80662, 4.54611], [1.473155, 3.802054, 7.577687], [1.478254, 3.753516, 10.623855], [4.383272, 3.979865, 1.503706], [4.412016, 4.030664, 4.54611], [4.414605, 4.02986, 7.578079], [-1.282482, 8.139436, 1.670421], [-1.200606, 8.108647, 4.54611], [-1.202491, 8.101518, 7.555372], [-1.277451, 8.140117, 10.455175], [1.461792, 8.331502, 1.595061], [1.409879, 8.282192, 4.54611], [1.418065, 8.28807, 7.57968], [-1.383373, 12.011031, 1.461879], [-1.387207, 12.030263, 4.54611], [-1.38414, 12.030248, 7.578603], [-1.374707, 12.009303, 10.6726], [2.96624, 4.085062, -0.010901], [2.994709, 4.084568, 3.03543], [2.99921, 4.117273, 6.06148], [2.993995, 4.077056, 9.090813], [0.021151, 8.073692, 3.074681], [0.013416, 8.05289, 6.06148], [0.024155, 8.080736, 9.044959], [1.329763, 1.76321, 1.50067], [1.321642, 1.791706, 4.54611], [1.323459, 1.782728, 7.578589], [1.63343, 10.280702, 1.501356], [1.590745, 10.214688, 4.54611], [1.595795, 10.239365, 7.586689], [1.633228, 10.299886, 10.641008], [4.378689, 1.024548, -0.029476], [4.37624, 1.011827, 3.037768], [4.367349, 1.005221, 6.06148], [4.377886, 1.007812, 9.113184], [-1.422464, 11.004565, 3.013327], [-1.43396, 10.986875, 6.06148], [-1.421114, 11.014206, 9.11706], [0.043585, 4.94721, 1.529312], [0.060304, 5.025473, 4.54611], [0.0615, 5.028347, 7.584753], [2.986477, 7.271131, 1.562887], [3.007198, 7.309761, 4.54611], [3.009185, 7.297264, 7.577393], [2.987975, 7.272212, 10.570615], [0.158122, 1.759967, 12.159025], [0.169333, 1.744121, 15.214567], [0.167921, 1.753676, 18.278352], [2.769188, 1.877965, 12.139002], [2.765655, 1.854944, 15.214567], [2.764115, 1.857798, 18.288187], [2.712703, 1.902051, -0.00928], [0.144876, 5.904777, 12.172902], [0.116933, 5.896835, 15.214567], [0.11132, 5.897698, 18.277597], [2.925147, 6.253475, 12.119677], [2.878099, 6.204418, 15.214567], [2.880994, 6.214303, 18.29203], [2.922288, 6.255594, 0.01597], [0.218188, 10.212207, 12.139326], [0.229377, 10.246309, 15.214567], [0.230034, 10.233731, 18.270905], [2.828242, 10.289667, 12.152369], [2.825699, 10.357132, 15.214567], [2.835287, 10.330249, 18.271618], [2.825968, 10.287206, -0.016812], [4.34597, 0.039495, 10.680676], [4.358654, 0.100506, 13.684764], [4.36125, 0.115093, 16.750226], [4.358372, 0.063513, 19.756127], [1.479089, 3.705703, 13.680138], [1.471084, 3.703229, 16.750226], [1.479683, 3.720857, 19.800561], [4.387627, 3.984096, 10.619525], [4.355918, 3.937063, 13.681918], [4.356092, 3.936703, 16.750226], [4.352657, 3.931467, 19.813923], [-1.35563, 8.172908, 13.663476], [-1.36106, 8.16455, 16.750226], [-1.362727, 8.184185, 19.834586], [1.465142, 8.338741, 10.534687], [1.509378, 8.390514, 13.672035], [1.523949, 8.398024, 16.750226], [1.504898, 8.388003, 19.824986], [-1.369555, 11.985889, 13.680144], [-1.366217, 11.98616, 16.750226], [-1.373747, 11.982895, 19.807964], [2.978087, 4.072045, 12.141622], [2.966819, 4.030869, 15.214567], [2.966872, 4.043982, 18.279382], [0.009215, 8.042965, 12.099347], [0.028214, 8.070384, 15.214567], [0.021417, 8.061285, 18.290404], [0.003816, 8.045226, 0.034992], [1.32562, 1.757965, 10.642377], [1.32041, 1.733146, 13.682058], [1.320625, 1.725889, 16.750226], [1.333848, 1.73661, 19.798512], [1.667883, 10.352733, 13.689959], [1.674407, 10.375364, 16.750226], [1.674961, 10.335234, 19.798009], [4.382524, 1.015626, 12.165348], [4.38884, 1.01292, 15.214567], [4.389229, 1.022287, 18.268729], [-1.404574, 11.059303, 12.167169], [-1.393808, 11.088333, 15.214567], [-1.391177, 11.075264, 18.276302], [-1.406334, 11.059605, -0.033225], [0.050356, 4.948067, 10.600178], [0.03354, 4.866924, 13.686645], [0.030703, 4.873012, 16.750226], [0.027209, 4.864486, 19.805826], [2.963132, 7.241858, 13.678891], [2.964329, 7.228241, 16.750226], [2.96145, 7.248509, 19.82187]]}}, "run_times": ["r²SCAN relaxation of a strained layer in the DFT code, 2 runs (20 atoms): 34 to 98 s each on 16 vCPUs (AMD EPYC, Intel Xeon).", "r²SCAN bands and permittivity of a strained layer in the DFT code, 2 runs (20 atoms): 61 to 114 s each on 16 vCPUs (AMD EPYC).", "r²SCAN, HSE06, dielectric-dependent hybrid and spin–orbit levels of a strained layer in the DFT code, 2 runs (20 atoms): 81 to 102 s each on 16 vCPUs (AMD EPYC, Intel Xeon).", "r²SCAN relaxation of the superlattice (140 atoms): 136 s on 16 vCPUs (AMD EPYC)."]}